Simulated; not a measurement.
{"formula": "NaErO2", "space_group": "R-3m", "property": "band gap under pressure", "method": {"name": "r²SCAN, from cells of slightly less and more volume with the shape and atoms relaxed, at 0 K", "program": "our DFT code", "known_error": "In our tests of r²SCAN on nine mostly stiff crystals without moments, the gap's dE/d ln V was on average 1.0 eV from the measured one and its dE/dP 7 meV per GPa, though a soft crystal's error per GPa can be many times that; none of those tests used our PAW files with 4f in the core."}, "notes": ["With 4f held in the core, the band edges are those of the other electrons, and the real crystal may have a 4f level between them.", "The remaining notes are on the crystal's structure and ground state.", "A real form can lie above another if it is made at high pressure or temperature. DFT can also misrank two forms, as r²SCAN puts rutile above anatase, and hcp Co above bcc.", "Er is calculated as trivalent, with its 4f electrons held in the core, so their moment and levels are left out. Its PAW file is pslibrary's, regenerated with an added f projector that was set by agreement with VASP.", "The gap in r²SCAN is usually too narrow, but the 4f levels that are left out, above all Pr's and Tb's, can really lie inside a wide gap, and make the real one narrower still."], "caution": "The crystal's structure or ground state is in some doubt; see the notes after the results.", "structure": {"cell": {"a": 3.356, "c": 16.444}, "sites": [["Na", "3a", 0, 0, 0], ["Er", "3b", 0, 0, 0.5], ["O", "6c", 0, 0, 0.2371]], "relaxed_in": "r²SCAN", "starting_structure": "a measured one from the Crystallography Open Database"}, "values": {"gap_slope_with_pressure_meV_per_GPa": 87.8, "gap_slope_with_log_volume_eV": -7.94, "least_direct_gap_slope_with_log_volume_eV": -7.94, "hydrostatic_bulk_modulus_GPa": 90.5}, "ground_state": {"method": "r²SCAN", "program": "our DFT code", "energy_above_hull_meV_per_atom": 6, "band_gap_eV": 5.01, "magnetic_order_without_4f_moments": "none"}, "notes_on_the_results": {"notes": ["With 2% less and more volume (steps of 0.02 in ln V), and the shape and atoms relaxed, the pressure changes by +1.89 and −1.73 GPa, which is a bulk modulus of 90.5 GPa. Each 1% of volume changes a by 0.22% and c by 0.55%.", "The r²SCAN gap changes by +159 meV when squeezed and by −158 meV when stretched, so dE/d ln V is −7.94 eV and dE/dP is 87.8 meV per GPa.", "The gap stays direct, so the least direct gap has nearly the same slope.", "The remaining notes are on the crystal's structure and ground state.", "The crystal lies 6 meV per atom above another structure of this formula, a measured one (COD 1533712) in space group C2/c."]}, "run_times": {"this_property": ["Our DFT code, r²SCAN relaxation in a fixed cell, 5 runs (4 atoms, 864 k-points): from 9 s (1 step) to 12 s (3 steps) on 4 vCPUs (AMD EPYC), summing to 54 s.", "Our DFT code, r²SCAN single point with band energies, 3 runs (4 atoms, 196 k-points): from 5 s (bands at 65 k-points) to 7 s (bands at 60 k-points) on 4 vCPUs (AMD EPYC), summing to 17 s.", "Together these used 4.7 vCPU-minutes."]}}